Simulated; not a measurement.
{"property": "capture of carriers at a defect's level", "host": "rock-salt MgO", "formula": "MgO", "space_group": "Fm-3m", "defect": "C on a site of O", "symbol": "C_O", "level": "(+5/+4)", "series": ["Capture at the levels of C_O in rock-salt MgO", "Capture at the (+5/+4) level of C_O in rock-salt MgO, alone and with a neighbouring defect", "Capture at the (+5/+4) level of defects on a site of O in rock-salt MgO", "Capture at the (+5/+4) level of C on an anion's site, in several hosts"], "method": "Every value is calculated by DFT, and not measured, in our plane-wave PAW DFT code. Each is under its method's name: the screened hybrid HSE06; DD-r²SCAN, which is r²SCAN with a share of 1/ε∞ = 0.333 of unscreened exact exchange; the middle-range hybrid HISS; or plain r²SCAN, whose gap is too narrow. The cell has 160 sites, on r²SCAN's lattice, with one mean-value k-point and smooth cutoffs centred on 510 eV (HSE06 and HISS) and 540 eV (DD-r²SCAN and r²SCAN). Each charge's start came from a search of many sites, shapes and spins in r²SCAN and HSE06. HSE06 relaxed those starts. To find two states that a downhill path joins, one charge's structure is then given the other charge and relaxed. Each method relaxed both states at those spins, and followed each along the line through the minima, with closed shells kept unpolarised. Lower electronic states were searched for at both minima's structures, and not at the other points. The points take a looser SCF tolerance than the default, which moved a test's energy by under 0.2 meV. Where the carrier leaves its orbital on the defect, the difference of the two curves is extended as a straight line. Levels have Kumagai and Oba's correction (Phys. Rev. B 89, 195205), and count from that method's own band edges. The ions beyond the cell are added, as a second vibration that a point charge displaces, to the relaxation energies, Huang–Rhys factors, light, barriers and cross-sections. Cross-sections follow Alkauskas, Yan and Van de Walle (Phys. Rev. B 90, 075202), on each method's anharmonic curves. All take HSE06's electron–phonon coupling with the bands within 26 meV of the edge, uncorrected for the cell's charge, and a point charge's Sommerfeld factor at HSE06's harmonic mean mass. That analysis is by our own code. There is no spin–orbit coupling, dispersion term, vibrational entropy or narrowing of the gap by vibrations.", "lab_check": {"result": "This kind missed most of the marks that were set before it was compared with measurements. Only its levels passed. The figures are HSE06's, mostly for Si, Ge and GaN, and no gate oxide or silicon nitride was checked.", "levels": "Passed in HSE06 and DD-r²SCAN, and missed in the other two. 55 of 57 were found, and missed by 0.13 eV on average (10% of the gap), and by up to 0.67. DD-r²SCAN's missed by 0.13, HISS's by 0.18 and r²SCAN's by 0.28. Differences within a host missed by 0.14 eV, which is 90% of their mean size, though those over 0.2 eV had the right sign in 93% of pairs. The only three in oxides (Ga₂O₃ and ZnO) were all about 0.4 eV too shallow (34 to 71% of their depth). HSE06's gaps of GaN and AlN are 8% too narrow, and the other hybrids' 5 to 16% too wide. Oxides' gaps may be further off.", "relaxation_energies": "Missed. 20 were too large by 0.17 eV on average (53% of the measured mean), as an offset and not a factor, and the other hybrids' were larger still. In GaN about 0.07 eV of that comes from how the measured ones are defined. Changes within a host were good to 28%, and those over 0.1 eV had the right sign in 96% of pairs. Ten phonon energies were 37% too low, largely as they leave out the ions beyond the cell.", "light": "Missed. All 16 energies were too low, by 0.45 eV on average (17%; DD-r²SCAN's missed by 12% and HISS's by 11%) and by up to 1.3 in ZnO, though changes over 0.2 eV within a host all had the right sign. Ten widths in GaN were within 11% on average, but their order was unreliable.", "cross_sections": "Missed badly. 30 of 44 got a value. The 16 that release under three times their relaxation energy were off by a median factor of 10, and by up to 10⁵. The other 14 were off by a median factor of about 6,000, and by up to 10¹⁰ or more, nearly all too low, as were all 7 at attractive centres.", "barriers": "Missed. The cross-sections' own had a value for only 11, which missed by 0.02 eV on average, or as much as their size. Of the 16 classical barriers on the curves, 8 were under 0.1 eV, and the rest were 0.12 to 2.3 eV. So a high barrier or a small cross-section here doesn't show that the real capture is slow."}, "known_error": "A random sample, of 69 levels of 25 defects, was repeated in HSE06 in a cell about twice as large, at one k-point. In gaps over 2 eV the levels moved by 0.3% of the gap on average, the relaxation energies by 1.5% of their mean and the barriers by 5% of theirs. In narrower gaps those were 1.3%, 7% and 27%, the last mostly in a few cases. Cross-sections typically moved under twofold, but at worst by over 10⁵ (in Ge). By the later, fuller set of those repeats, about one in nine distances between the minima, and one in seven Huang–Rhys factors, moved by 10% or more. Searching 26 crossings in all coordinates changed their barriers by about 20% of their mean, and lowered 5 by over 0.1 eV. In a small cell, VASP's HSE06 repeated 172 sums of the two relaxation energies to 0.3% of their mean in the wider gaps, and to 0.5% in the narrower. In one more it ended in another electronic state, and was 55% higher. A barrier that rests on an extended curve is rough. Searching 47 defects again, with three times the random moves, found a state that was over 0.1 eV lower at 5 of their 154 stable charges (3%), all in oxides.", "definitions": "Q is the mass-weighted distance along the straight line from the higher charge's minimum (x = 0) to the lower's (x = 1). A charge's relaxation energy is its energy at the other's structure above its own minimum. Its phonon energy is from the cell's curvature along Q about that minimum, and its Huang–Rhys factor counts the phonons in its relaxation. A barrier on the curves is the least classical energy at which the two states meet, with the carrier at its band's edge. Tunnelling or a crossing off the line can make a real activation energy far lower, and a repulsive centre's field adds to it. Marcus's is (released − λ)²/4λ, for the mean relaxation energy λ, where the two are within twofold. A capture is inverted if it releases more than the final charge's relaxation energy. Light's energies are vertical ones, between the level and that band's edge. They're given where they lie in the gap and both charges keep the carrier on the defect, and don't show that it glows. A width is at half height, for a Gaussian. It takes one vibration along the line for all those in the cell, and so is narrower than they would give wherever soft and stiff ones both take part. A cross-section is for direct capture by many phonons alone, into one final structure, and is the coefficient over √(3kT/m), with the density-of-states mass. It leaves out capture through excited or hydrogen-like states, other vibrations, Auger capture and light, so a real one can be far larger. The carrier is taken to be in its band, though many oxides trap holes by themselves. A host's atom between the sites, with an empty site beside it, has sometimes just swung aside by about 1 Å, with its bonds whole. A small v is a vacancy.", "notes_with_values_in_HSE06_unless_they_name_another_method": ["Some of these results are doubtful; see the notes after them."], "band_gap_eV": {"HSE06": 6.54, "DD-r²SCAN": 8.62, "HISS": 7.81, "r²SCAN": 5.69}, "level_above_valence_band_eV": {"HSE06": 0.04, "DD-r²SCAN": 1.15, "HISS": 0.64, "r²SCAN": -0.83}, "distance_between_the_minima_u½Å": {"HSE06": 1.37, "DD-r²SCAN": 1.4, "HISS": 1.4, "r²SCAN": 1.33}, "longest_move_of_an_atom_Å": {"HSE06": 0.14, "DD-r²SCAN": 0.14, "HISS": 0.14, "r²SCAN": 0.15}, "part_of_each_relaxation_energy_from_ions_beyond_the_cell_eV": 0.42, "states": [{"charge": 5, "net_spin_μB": 1, "structure_in_HSE06": "One C lies between the sites, with 3 O at 1.36 Å and 4 Mg at 2.18 to 2.26 Å. A 6-fold site of O is empty, 1.91 Å from the C.", "relaxation_is_a_rough_one_from_an_extended_curve_in": "r²SCAN", "relaxation_energy_eV": {"HSE06": 1.65, "DD-r²SCAN": 1.83, "HISS": 1.85, "r²SCAN": 1.56}, "phonon_energy_meV": {"HSE06": 75, "DD-r²SCAN": 78, "HISS": 78, "r²SCAN": 74}, "Huang_Rhys_factor": {"HSE06": 21.0, "DD-r²SCAN": 23.0, "HISS": 23.0, "r²SCAN": 20.0}}, {"charge": 4, "net_spin_μB": 0, "structure_in_HSE06": "One C lies between the sites, with 3 O at 1.45 Å and 4 Mg at 2.14 to 2.23 Å. A 6-fold site of O is empty, 1.77 Å from the C.", "relaxation_energy_eV": {"HSE06": 1.75, "DD-r²SCAN": 1.87, "HISS": 1.89, "r²SCAN": 1.7}, "phonon_energy_meV": {"HSE06": 79, "DD-r²SCAN": 81, "HISS": 81, "r²SCAN": 79}, "Huang_Rhys_factor": {"HSE06": 22.0, "DD-r²SCAN": 23.0, "HISS": 23.0, "r²SCAN": 21.0}}], "electron_capture": {"reaction": "C_O(+5) + e⁻ → C_O(+4)", "centre": "attractive", "energy_released_eV": {"HSE06": 6.5, "DD-r²SCAN": 7.47, "HISS": 7.17, "r²SCAN": 6.52}, "barrier_rests_on_an_extended_curve_in": "HSE06 and r²SCAN", "barrier_on_the_curves_eV": {"HSE06": "over 2.5", "DD-r²SCAN": "over 2.5", "HISS": "over 2.5", "r²SCAN": "over 2.5"}, "Marcus's_barrier_eV": {"HSE06": "over 2.5", "DD-r²SCAN": "over 2.5", "HISS": "over 2.5", "r²SCAN": "over 2.5"}, "emitted_light_eV": {"HSE06": 4.75, "DD-r²SCAN": 5.6, "HISS": 5.28, "r²SCAN": 4.83}, "its_width_at_0_K_eV": {"HSE06": 0.86, "DD-r²SCAN": 0.89, "HISS": 0.9, "r²SCAN": 0.86}, "doubts_on_the_cross_section": "In HSE06 the capture releases over three times its relaxation energy, where one vibration gives far too little, and other routes usually take over. An attractive centre often captures much faster through its hydrogen-like states.", "direct_multiphonon_cross_section_at_300_K_cm²": {"HSE06": "under 1e-24", "DD-r²SCAN": "under 1e-24", "HISS": "under 1e-24", "r²SCAN": "under 1e-24"}, "in_HSE06": {"coupling_eV_per_u½Å": 0.093, "coupling_taken_at": "C_O(+4)", "Sommerfeld_factor_at_300_K": 49.0}}, "hole_capture": {"reaction": "C_O(+4) + h⁺ → C_O(+5)", "centre": "repulsive", "energy_released_eV": {"HSE06": 0.04, "DD-r²SCAN": 1.15, "HISS": 0.64, "r²SCAN": -0.83}, "barrier_on_the_curves_eV": {"DD-r²SCAN": 0.07}, "Marcus's_barrier_eV": {"HSE06": 0.41, "DD-r²SCAN": 0.07, "HISS": 0.2, "r²SCAN": 0.93}, "absorbed_light_that_frees_the_carrier_eV": {"HSE06": 1.79, "DD-r²SCAN": 3.02, "HISS": 2.53, "r²SCAN": 0.87}, "doubts_on_the_cross_section": "A point charge overstates the repulsion of so heavy or weakly screened a carrier.", "direct_multiphonon_cross_section_at_300_K_cm²": {"HSE06": "under 1e-24", "DD-r²SCAN": "under 1e-24", "HISS": "under 1e-24", "r²SCAN": "under 1e-24"}, "in_HSE06": {"coupling_eV_per_u½Å": 0.025, "coupling_taken_at": "C_O(+5)", "Sommerfeld_factor_at_300_K": 6.3e-10}}, "agreement_between_methods": {"the_level_lies": {"in the gap's lower half": "HSE06, DD-r²SCAN and HISS", "outside the gap": "r²SCAN"}, "the_lower_barrier_on_the_curves_is": {"the hole's": "HSE06, DD-r²SCAN, HISS and r²SCAN"}, "the_electron's_capture_is": {"inverted": "HSE06, DD-r²SCAN, HISS and r²SCAN"}, "the_hole's_capture_is": {"not inverted": "HSE06, DD-r²SCAN, HISS and r²SCAN"}, "range_of_λ_among_the_hybrids_as_percent_of_its_mean": 9}, "atoms_in_HSE06": {"orbital_that_takes_the_carrier": "By Löwdin's projections at x = 0.5 and one k-point, which can make like atoms differ, it has 41% on C1 (mostly p), 11% on O3 (mostly p), 11% on O1 (mostly p) and 11% on O2 (mostly p), and 1% on the half of the atoms that is furthest from the defect.", "bonds_and_near_distances_that_change_most_Å_from_+5_to_+4": ["O3–Mg1 2.275 → 2.146", "O1–Mg1 2.270 → 2.145", "Mg1–O2 2.264 → 2.142", "Mg4–C1 2.259 → 2.144", "Mg2–C1 2.258 → 2.143", "Mg3–C1 2.258 → 2.145"], "columns": "atom | place at x = 0, in Å from the defect's middle | move to x = 1, in Å | moments at x = 0 and 1, in μB | Bader charges likewise", "nearest_atoms": ["C1 | 0.55 0.55 0.55 | -0.08 -0.08 -0.08 | 0.36 0.00 | 1.42 0.66", "O1 | -0.33 1.28 1.28 | 0.03 0.05 0.05 | 0.13 0.00 | -1.40 -1.41", "O2 | 1.28 1.28 -0.33 | 0.05 0.05 0.02 | 0.13 0.00 | -1.40 -1.41", "O3 | 1.28 -0.33 1.28 | 0.06 0.03 0.06 | 0.13 0.00 | -1.40 -1.41", "Mg1 | 1.81 1.82 1.81 | -0.06 -0.06 -0.06 | 0.01 0.00 | 1.72 1.73", "Mg2 | 1.82 -0.77 -0.76 | -0.06 0.03 0.03 | 0.03 0.00 | 1.72 1.72", "Mg3 | -0.77 1.83 -0.76 | 0.03 -0.06 0.03 | 0.03 0.00 | 1.72 1.72", "Mg4 | -0.76 -0.77 1.82 | 0.03 0.03 -0.06 | 0.03 0.00 | 1.72 1.72", "Mg5 | -2.86 -0.56 -0.57 | 0.03 0.01 0.01 | 0.01 0.00 | 1.73 1.73", "Mg6 | -0.56 -0.57 -2.86 | 0.01 0.01 0.03 | 0.01 0.00 | 1.73 1.73", "Mg7 | -0.56 -2.87 -0.57 | 0.01 0.03 0.01 | 0.01 0.00 | 1.73 1.73"]}, "curves_in_HSE06": {"columns": "x | Q in u½Å | the cell's energy in eV above its own minimum, of C_O(+5) | of C_O(+4). Brackets mark a point that the curve leaves out, as one charge's electrons are changing their state there or before it, and a dash one that wasn't obtained.", "points": ["-1.61 | -2.20 | 2.535 | (6.919)", "-1.11 | -1.52 | 1.356 | 5.055", "-0.70 | -0.96 | 0.580 | 3.522", "-0.33 | -0.45 | 0.135 | 2.270", "0.00 | 0.00 | 0.000 | 1.331", "0.25 | 0.34 | 0.080 | 0.764", "0.50 | 0.69 | 0.320 | 0.345", "0.75 | 1.03 | 0.714 | 0.087", "1.00 | 1.37 | 1.231 | 0.000", "1.32 | 1.81 | (1.731) | 0.142", "1.65 | 2.27 | – | 0.598", "2.00 | 2.75 | – | 1.393", "2.38 | 3.26 | – | 2.588"]}, "host_crystal": {"primitive_cell_Å": ["2.1019 -2.1019 0.0000", "-2.1019 0.0000 -2.1019", "2.1019 2.1019 0.0000"], "supercell_matrix": [[1, 4, 5], [-1, -2, 3], [3, -2, -1]], "nearest_image_Å": 12.6, "means_over_directions_in_r²SCAN": {"optical_permittivity": 3.01, "static_permittivity": 9.8, "mean_longitudinal_optical_phonon_meV": 89}, "masses_of_one_band_and_valley_in_HSE06": {"electron": {"density_of_states": 0.36, "harmonic_mean": 0.36}, "hole": {"density_of_states": 2.3, "harmonic_mean": 0.86}}}, "notes_on_the_results": {"notes_with_values_in_HSE06_unless_they_name_another_method": ["In C_O(+5), C has left its site.", "C_O(+5) is never the lowest charge (a negative U), by at least 0.01 eV: +6 and +4 are equal at 0.05 eV from the valence band's edge.", "In C_O(+4), C has left its site.", "In HSE06, DD-r²SCAN, HISS and r²SCAN the charge correction of C_O(+5) is large or fits poorly, so the level is less sure.", "In HSE06, DD-r²SCAN, HISS and r²SCAN the charge correction of C_O(+4) is large or fits poorly, so the level is less sure.", "In r²SCAN the level lies outside the gap, so one of the two charges would give up its carrier to a band."]}, "run_times": ["HSE06 relaxation and search for lower electronic states in our DFT code, 3 runs (160 atoms): 17 to 21 s each on one H100.", "HSE06 in our DFT code: both charges' relaxations, the points of both curves, and the searches for lower electronic states (160 atoms): 205 s on one H100.", "HSE06 relaxation of the perfect supercell, and band edges in the primitive cell, in our DFT code (160 atoms): 14 s on one H200.", "HSE06 electron–phonon couplings with the band edges in our DFT code (160 atoms): 105 s on one H100.", "DD-r²SCAN in our DFT code: both charges' relaxations, the points of both curves, and the searches for lower electronic states (160 atoms): 196 s on one H100.", "DD-r²SCAN relaxation of the perfect supercell, and band edges in the primitive cell, in our DFT code (160 atoms): 20 s on one H200.", "HISS in our DFT code: both charges' relaxations, the points of both curves, and the searches for lower electronic states (160 atoms): 216 s on one H100.", "HISS relaxation of the perfect supercell, and band edges in the primitive cell, in our DFT code (160 atoms): 35 s on one H200.", "r²SCAN in our DFT code: both charges' relaxations, the points of both curves, and the searches for lower electronic states (160 atoms): 599 s on 32 vCPUs (Intel Xeon 6975P-C).", "r²SCAN relaxation of the perfect supercell, and band edges in the primitive cell, in our DFT code (160 atoms): 13 s on 32 vCPUs (AMD EPYC)."]}